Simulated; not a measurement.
{"material": "amorphous SiO₂/largely crystalline HfO₂ with an oxide layer of 50% Dy and 50% Y", "family": "dipole layers between amorphous silica and largely crystalline hafnia", "design": {"dopant": "Dy", "codopant": "Y", "share": 50}, "added_cations_1e14_per_cm2": {"Dy": 3.63, "Y": 3.63}, "method": "Learned potentials made this structure. NEP89 quenched the two films, and PET-MAD relaxed them, and then, with every mass set to 25 u, melted the middle of the stack at 5000 K, held it at 3200 K for 4.5 ps, cooled it to 1400 K in 9 ps and then to 100 K, and relaxed it. r²SCAN in our DFT code at 500 eV (PAW, Γ point, dipole correction) then relaxed it for up to 12 steps, towards 0.12 eV/Å. Atoms tagged 0 stayed where the potentials put them, and those tagged 2 moved as one body. The undoped stacks' and crystalline oxides' values were calculated beforehand in our DFT code, with the same PAW files. A threshold shift is the vacuum step of a blank, which is the same stack with a layer of HfO₂, less this stack's. The learned potential is poor for open 4f shells, so it melted Y in place of Dy, and only the DFT relaxation tells the two apart. There Dy is trivalent, with its 4f electrons held in the core, so their levels are left out of the gap.", "check_against_measurements": "This method missed its check: for six elements, differences between mean shifts were 0.32 V off, where 0.25 was allowed and predicting no change gives 0.44. That supports a large change's direction, and not its size. The other quantities are unchecked. Measured with Dy alone, in other stacks: about −0.25 V from a 1 nm cap, of which an unknown share reached the interface (Van Elshocht et al., Journal of Vacuum Science and Technology B 27, 209, 2009). Measured with Y alone, in other stacks: −0.14 V for 0.1 nm of its oxide, and −0.22 V for 0.7 nm (Zheng et al., IEEE Transactions on Electron Devices, 2022).", "limits": "There is no silicon channel, gate metal or fixed charge, and the layer was put at the interface by hand. The potentials have no explicit long-range electrostatics. PET-MAD's energies favour large dipoles more than r²SCAN's do, so it probably exaggerates differences between layers. The slab's free faces can set its gap. The melt's height is fixed by an assumed volume for each oxide, which the added thickness mostly repeats.", "note": "This is one small glass. Its step scatters from glass to glass by 0.6 to 1.2 V, depending on the layer, so only the mean of many is a prediction. A state's shares are as our DFT code divides it among the atoms, and another division would give other shares.", "caution": "Some of these results are doubtful; see the notes after them.", "zero_of_the_shifts": "The blank only adds HfO₂ to HfO₂, which should shift nothing, yet its vacuum step lies 0.26 ± 0.05 V from that of the stack with no layer, for an unknown cause. So the zero of these shifts is unsure by about that much, and those from the blank were mostly more negative than the measured ones.", "threshold_shift_of_all_cells_V": {"mean": -0.301, "standard_error": 0.07, "cells": 128, "mean_from_the_stack_with_no_layer": -0.036}, "r2SCAN": {"vacuum_step_hafnia_less_silica_eV": -1.744, "slab_gap_eV": 3.878, "highest_filled_state_shares": {"O": 0.94, "Si": 0.01, "Hf": 0.04, "Y": 0.01, "Dy": 0.0}, "lowest_empty_state_shares": {"O": 0.39, "Si": 0.0, "Hf": 0.61, "Y": 0.0, "Dy": 0.0}, "threshold_shift_V": 0.776, "largest_force_left_eV_per_angstrom": 0.119, "dopants": {"Dy": {"effective_coordination_number": 5.45, "oxygen_bond_angstrom": 2.294, "share_of_its_oxygens_on_Si": 0.74, "share_of_its_oxygens_on_Hf": 0.32}, "Y": {"effective_coordination_number": 5.47, "oxygen_bond_angstrom": 2.28, "share_of_its_oxygens_on_Si": 0.43, "share_of_its_oxygens_on_Hf": 0.62}}, "Si_O_Si_bridges": 39, "oxygens_on_one_Si": 18, "O_O_bonds": 0}, "structure_from_the_learned_potentials": {"cell_angstrom": [10.5, 10.5, 29.0], "elements": "O O O Si O O Si O O Si Si Si O O Si Si O Si O Si O Si Si Si O O Si O Si O O O Si Si O O Si O O Si O O Si O O O O O O O O O O Si O Si Si O O Si O O O O O O O O Si O O O O Hf Hf O O O O O O O O Hf Hf O O Hf O O O Hf O O O O Hf Hf O O O O Hf O Hf O O O Hf O Hf Hf O O O O O Hf Hf Hf O O O Hf Hf O O Hf O Hf O O O Hf O Hf O O O O Hf O Hf O O Y O Y O Y O O O O Dy O O O O Dy Dy Y O Dy", "tags": "01101111001111000100001000001101110101111011110100001100111001111000101021211221222121121211111111222211122221221211122112212211122222112112221111111111111111111111", "positions_angstrom": [[9.99, 1.163, 5.351], [7.256, 1.071, 11.038], [7.424, 1.948, 16.246], [6.334, 0.602, 7.141], [9.956, 7.905, 9.274], [9.372, 7.0, 11.572], [8.21, 2.426, 10.887], [1.074, 2.793, 12.48], [8.33, 4.993, 7.843], [7.31, 4.896, 9.107], [0.086, 2.631, 9.312], [4.531, 8.537, 10.032], [7.959, 8.991, 10.561], [4.074, 4.845, 9.9], [10.016, 8.405, 7.731], [2.273, 7.023, 6.961], [2.165, 5.665, 6.063], [8.666, 7.477, 10.199], [5.89, 4.426, 8.427], [10.462, 2.546, 6.14], [2.137, 4.033, 8.132], [7.879, 7.685, 5.917], [4.695, 6.894, 12.768], [8.198, 4.75, 6.226], [9.816, 9.944, 7.23], [5.176, 10.099, 6.589], [4.969, 8.501, 6.811], [7.59, 0.715, 6.122], [6.541, 5.616, 14.77], [7.525, 6.376, 9.784], [8.616, 7.689, 7.355], [6.118, 6.635, 13.555], [0.91, 4.985, 15.02], [1.892, 9.695, 11.339], [2.608, 6.528, 8.486], [7.492, 3.678, 10.142], [9.007, 10.452, 5.906], [10.258, 3.865, 14.691], [2.97, 8.958, 10.316], [6.948, 10.257, 10.111], [3.479, 2.972, 11.653], [3.49, 7.952, 6.366], [3.592, 0.32, 16.699], [2.562, 0.608, 11.871], [1.53, 2.114, 9.925], [4.126, 5.336, 12.613], [8.546, 9.016, 5.154], [8.665, 3.097, 12.289], [6.987, 0.029, 8.506], [0.841, 7.789, 7.01], [8.214, 6.169, 5.384], [1.482, 3.083, 5.779], [4.877, 7.411, 11.192], [3.509, 4.55, 11.389], [6.249, 7.796, 6.073], [5.566, 3.624, 7.028], [2.601, 5.126, 9.253], [2.873, 9.421, 16.275], [10.313, 4.126, 9.86], [2.477, 4.132, 6.547], [10.492, 2.224, 7.723], [6.254, 4.034, 14.376], [5.437, 9.819, 10.444], [1.472, 8.943, 12.751], [1.981, 5.109, 10.835], [5.664, 2.043, 7.341], [4.088, 3.887, 6.4], [4.992, 8.235, 8.4], [2.101, 2.096, 11.437], [6.736, 4.058, 5.98], [9.383, 1.763, 9.995], [9.41, 3.754, 5.796], [3.594, 0.323, 21.832], [9.008, 0.443, 19.812], [2.182, 5.579, 22.317], [10.467, 3.953, 18.2], [0.269, 8.917, 16.377], [8.803, 2.081, 23.797], [8.804, 9.077, 23.798], [2.431, 5.599, 20.169], [1.067, 0.33, 22.032], [6.318, 3.831, 22.032], [0.745, 9.08, 23.844], [9.202, 7.42, 15.986], [10.098, 0.329, 23.424], [7.948, 8.931, 16.249], [1.105, 5.876, 13.683], [2.183, 9.079, 22.318], [5.281, 7.298, 18.184], [8.804, 5.581, 23.799], [5.136, 3.642, 17.758], [9.038, 3.874, 19.709], [7.683, 2.115, 20.126], [2.464, 3.837, 18.201], [5.017, 9.184, 19.819], [5.027, 1.962, 19.635], [3.881, 7.339, 19.651], [6.627, 2.139, 18.126], [8.846, 7.324, 21.84], [3.553, 9.077, 23.79], [8.846, 0.325, 21.841], [0.744, 2.08, 23.845], [1.441, 9.031, 18.004], [2.429, 9.102, 20.055], [1.133, 5.65, 18.566], [6.319, 0.332, 22.032], [3.593, 3.827, 21.834], [1.065, 3.829, 22.029], [4.846, 7.329, 23.419], [2.536, 7.233, 18.126], [7.434, 9.08, 22.325], [2.181, 2.08, 22.317], [8.036, 9.016, 20.068], [5.992, 2.08, 23.846], [4.94, 5.418, 19.729], [10.205, 5.554, 20.062], [9.62, 1.006, 14.342], [4.846, 0.328, 23.418], [10.098, 3.829, 23.423], [6.289, 5.536, 18.175], [0.502, 1.634, 16.666], [1.068, 7.329, 22.031], [6.319, 7.331, 22.034], [3.85, 3.701, 19.651], [4.846, 3.829, 23.418], [5.993, 5.579, 23.846], [7.795, 0.411, 18.234], [3.873, 0.292, 19.78], [7.926, 6.902, 17.958], [7.433, 2.081, 22.324], [3.551, 2.078, 23.788], [3.553, 5.581, 23.789], [0.746, 5.578, 23.844], [10.098, 7.329, 23.423], [0.057, 7.536, 18.594], [8.93, 7.145, 19.732], [3.595, 7.325, 21.833], [2.46, 2.071, 20.194], [10.193, 2.144, 19.917], [8.843, 3.828, 21.841], [7.433, 5.58, 22.326], [5.993, 9.082, 23.845], [1.108, 2.231, 18.46], [3.712, 7.695, 13.704], [0.422, 9.936, 10.784], [9.223, 0.256, 16.357], [5.065, 0.259, 17.443], [8.272, 2.929, 14.485], [5.618, 5.67, 16.134], [6.563, 9.007, 18.04], [7.657, 3.888, 18.209], [2.241, 4.062, 15.267], [2.63, 0.558, 18.091], [7.626, 5.577, 20.176], [10.411, 4.786, 11.942], [9.849, 7.998, 14.241], [8.094, 5.849, 15.164], [0.583, 6.033, 16.258], [0.046, 10.4, 18.69], [1.15, 2.013, 14.631], [1.764, 7.951, 14.604], [9.737, 9.127, 12.426], [3.445, 1.566, 15.671], [4.364, 3.709, 15.707]]}, "structure_after_r2SCAN": {"cell_angstrom": [10.5, 10.5, 29.0], "elements": "O O O Si O O Si O O Si Si Si O O Si Si O Si O Si O Si Si Si O O Si O Si O O O Si Si O O Si O O Si O O Si O O O O O O O O O O Si O Si Si O O Si O O O O O O O O Si O O O O Hf Hf O O O O O O O O Hf Hf O O Hf O O O Hf O O O O Hf Hf O O O O Hf O Hf O O O Hf O Hf Hf O O O O O Hf Hf Hf O O O Hf Hf O O Hf O Hf O O O Hf O Hf O O O O Hf O Hf O O Y O Y O Y O O O O Dy O O O O Dy Dy Y O Dy", "tags": "01101111001111000100001000001101110101111011110100001100111001111000101021211221222121121211111111222211122221221211122112212211122222112112221111111111111111111111", "positions_angstrom": [[9.99, 1.163, 5.351], [7.269, 1.058, 11.008], [7.43, 1.462, 15.822], [6.334, 0.602, 7.141], [9.972, 7.894, 9.259], [9.408, 6.862, 11.475], [8.25, 2.378, 10.821], [1.091, 2.653, 12.303], [8.33, 4.993, 7.843], [7.31, 4.896, 9.107], [0.129, 2.549, 9.292], [4.616, 8.466, 10.027], [8.004, 8.965, 10.551], [4.084, 4.81, 9.835], [10.016, 8.405, 7.731], [2.273, 7.023, 6.961], [2.165, 5.665, 6.063], [8.682, 7.444, 10.169], [5.89, 4.426, 8.427], [10.462, 2.546, 6.14], [2.137, 4.033, 8.132], [7.879, 7.685, 5.917], [4.894, 6.697, 12.614], [8.198, 4.75, 6.226], [9.816, 9.944, 7.23], [5.176, 10.099, 6.589], [4.969, 8.501, 6.811], [7.59, 0.715, 6.122], [6.728, 5.163, 14.392], [7.499, 6.386, 9.751], [8.616, 7.689, 7.355], [6.343, 6.328, 13.314], [1.194, 4.459, 14.769], [1.99, 9.594, 11.376], [2.608, 6.528, 8.486], [7.545, 3.664, 10.119], [9.007, 10.452, 5.906], [10.512, 3.362, 14.566], [3.064, 8.86, 10.376], [6.985, 10.224, 10.106], [3.525, 2.865, 11.508], [3.49, 7.952, 6.366], [3.738, -0.206, 16.32], [2.6, 0.548, 11.893], [1.586, 1.953, 9.793], [4.253, 5.167, 12.518], [8.546, 9.016, 5.154], [8.79, 3.018, 12.202], [6.987, 0.029, 8.506], [0.841, 7.789, 7.01], [8.214, 6.169, 5.384], [1.482, 3.083, 5.779], [5.028, 7.262, 11.066], [3.535, 4.453, 11.309], [6.249, 7.796, 6.073], [5.566, 3.624, 7.028], [2.608, 5.123, 9.232], [3.044, 8.862, 15.996], [10.381, 4.041, 9.823], [2.477, 4.132, 6.547], [10.492, 2.224, 7.723], [6.43, 3.613, 13.917], [5.494, 9.75, 10.483], [1.613, 8.893, 12.816], [2.011, 5.059, 10.813], [5.664, 2.043, 7.341], [4.088, 3.887, 6.4], [4.992, 8.235, 8.4], [2.15, 1.997, 11.297], [6.736, 4.058, 5.98], [9.412, 1.681, 9.945], [9.41, 3.754, 5.796], [3.724, -0.22, 21.411], [9.122, -0.088, 19.394], [2.312, 5.037, 21.896], [10.563, 3.407, 17.791], [0.433, 8.43, 16.031], [8.933, 1.538, 23.376], [8.935, 8.534, 23.377], [2.574, 5.055, 19.77], [1.197, -0.213, 21.611], [6.448, 3.288, 21.611], [0.875, 8.538, 23.423], [9.406, 6.89, 15.681], [10.228, -0.214, 23.003], [8.134, 8.394, 15.88], [1.357, 5.441, 13.494], [2.313, 8.537, 21.896], [5.427, 6.762, 17.786], [8.934, 5.038, 23.378], [5.23, 3.106, 17.354], [9.151, 3.336, 19.287], [7.793, 1.57, 19.709], [2.546, 3.308, 17.825], [5.14, 8.654, 19.401], [5.147, 1.439, 19.252], [4.025, 6.792, 19.243], [6.72, 1.596, 17.729], [8.976, 6.781, 21.419], [3.683, 8.535, 23.369], [8.976, -0.218, 21.42], [0.874, 1.538, 23.424], [1.595, 8.513, 17.666], [2.553, 8.588, 19.656], [1.259, 5.1, 18.176], [6.449, -0.211, 21.611], [3.723, 3.284, 21.413], [1.195, 3.287, 21.608], [4.976, 6.787, 22.998], [2.666, 6.701, 17.755], [7.564, 8.538, 21.904], [2.311, 1.538, 21.896], [8.153, 8.483, 19.636], [6.122, 1.537, 23.424], [5.064, 4.878, 19.326], [10.318, 5.019, 19.644], [9.787, 0.401, 13.914], [4.976, -0.214, 22.996], [10.228, 3.286, 23.002], [6.417, 4.992, 17.784], [0.642, 1.098, 16.252], [1.198, 6.786, 21.61], [6.449, 6.788, 21.613], [3.953, 3.176, 19.236], [4.976, 3.287, 22.997], [6.123, 5.036, 23.425], [7.945, -0.1, 17.785], [4.012, -0.229, 19.376], [8.062, 6.345, 17.541], [7.563, 1.538, 21.903], [3.681, 1.535, 23.366], [3.683, 5.038, 23.368], [0.876, 5.036, 23.423], [10.228, 6.786, 23.002], [0.164, 7.032, 18.19], [9.051, 6.607, 19.314], [3.725, 6.783, 21.411], [2.577, 1.528, 19.784], [10.296, 1.614, 19.514], [8.973, 3.285, 21.42], [7.564, 5.038, 21.905], [6.123, 8.539, 23.424], [1.216, 1.688, 18.065], [3.96, 7.535, 13.557], [0.521, 9.807, 10.815], [9.388, -0.278, 15.971], [5.215, -0.243, 17.055], [8.461, 2.656, 14.321], [5.817, 5.135, 15.758], [6.693, 8.476, 17.614], [7.772, 3.341, 17.781], [2.53, 3.537, 14.925], [2.777, 0.074, 17.694], [7.741, 5.039, 19.752], [10.407, 4.736, 11.858], [10.029, 7.466, 13.962], [8.308, 5.255, 14.791], [0.828, 5.504, 16.004], [0.194, 9.904, 18.306], [1.352, 1.486, 14.227], [1.959, 7.51, 14.38], [9.837, 9.053, 12.458], [3.591, 0.995, 15.252], [4.63, 3.103, 15.239]]}, "notes_on_the_results": {"known_limit": "Where our DFT code holds a lanthanide's 4f shell in the core, it uses pslibrary's PAW files with an added f projector. That projector was set by agreement with VASP, so a repeat in VASP isn't wholly independent. "}, "run_times": ["melt and quench of 2 cells with the learned potential PET-MAD, 64 runs (164 atoms): 2,441 to 5,552 s each on 4 vCPUs (AMD EPYC, Intel Xeon).", "r²SCAN relaxation in our DFT code, 128 runs (164 atoms): 108 to 2,228 s each on 16 vCPUs (AMD EPYC, Intel Xeon).", "HSE06 single point in our DFT code, 4 runs (164 atoms): 458 to 1,429 s each on 16 vCPUs (AMD EPYC, Intel Xeon)."]}